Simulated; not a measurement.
{"formula": "Na2MgAlF7", "space_group": "Imma", "property": "a calculation that gave no result", "of": {"calculation": "a search for hops corrected by DFT", "settings": {"ion": "F", "by": "interstitial", "directions": 1}}, "method": {"name": "a search for hops corrected by DFT, for the crystal as relaxed in r²SCAN", "program": "UPET 0.3.1, and the DFT code"}, "notes": ["The remaining notes are on the crystal's structure and ground state.", "The gap of a halide in r²SCAN is typically 25 to 35% too narrow, by our tests."], "structure": {"cell": {"a": 7.027, "b": 9.977, "c": 7.299}, "sites": [["Na", "4a", 0, 0, 0], ["Na", "4c", 0.25, 0.25, 0.25], ["Mg", "4d", 0.25, 0.25, 0.75], ["Al", "4b", 0, 0, 0.5], ["F", "4e", 0, 0.25, 0.8638], ["F", "8h", 0, 0.0867, 0.2784], ["F", "16j", 0.186, 0.1125, 0.569]], "relaxed_in": "r²SCAN", "starting_structure": "a measured one from the Crystallography Open Database"}, "ground_state": {"method": "r²SCAN", "program": "dft", "energy_above_hull_meV_per_atom": 0, "magnetic_order": "none"}, "notes_on_the_results": {"notes": ["No barrier is given for interstitial F, since one candidate hop's saddle wasn't reached or wasn't sought, and the learned potential's rough energy halfway along it, 0.48 eV in this supercell, leaves open that this hop gives a lower path, once 0.16 eV is allowed for that energy's error. The search ran in the learned potential PET-MAD, in a supercell of 88 atoms that repeats every 10.1 Å, with the crystal's lattice held. The interstitial is made by adding F⁻, against a uniform background charge. As the potential relaxes it in this supercell, without DFT, the interstitial can rest in several forms. Form A is at (0.00, 0.25, 0.15), with 4 Na at 2.11 to 2.22 Å and 3 F at 2.50 to 2.58 Å. Form B, which is 0.01 eV higher, is a pair of F atoms 2.58 Å apart that share one F2 site. Form C, which is 0.01 eV higher, is spread out, with 3 F atoms off their sites in place of 2, whose sites span 3.26 Å. Form D, which is 0.42 eV higher, is at (0.18, 0.25, 0.05), with 3 Na at 2.07 to 2.27 Å, 1 Mg at 2.15 Å and 3 F at 2.33 to 2.48 Å. Form E, which is 0.63 eV higher, is a pair of F atoms 2.36 Å apart that share one F3 site. Form F is 0.63 eV higher. In r²SCAN, form C is the lowest, and form B is as low, form A is as low and form E is 0.68 eV higher. Energies are counted from the interstitial's lowest form, and the potential's values, in the same supercell, are in brackets. Those values, all of the potential's other figures below and the lengths of the hops come from structures that the potential relaxed and DFT didn't. The interstitial's hops calculated in r²SCAN are one from form A to form E, in which 3 atoms move, but not in step, by 2.90, 2.06 and 1.49 Å, with its saddle at 0.67 eV (0.63); one from form D to form E, in which 3 atoms move, but not in step, by 2.90, 1.85 and 1.49 Å, at 0.67 eV (0.64); one from form B to form D, in which 3 atoms move together, by 2.09, 1.89 and 1.86 Å, at 0.73 eV (0.71). For the form that is as low, the form that is as low, the lowest interstitial, the form that is 0.68 eV higher, the saddle at 0.67 eV and the saddle at 0.67 eV, DFT's energy is that of a structure which the potential relaxed and DFT didn't. The potential's own energies, on structures that it relaxed and DFT didn't, give 0.71 eV in this supercell. Taken as they stand, DFT's give a path along a at 0.73 eV. That figure is at best an upper limit, and doesn't count as a value. In the supercell the potential has 0.85 eV for the saddle that limits its own easiest path, and on the same structures, with no atom moved, a second potential, PET-OMat, has 0.94 eV."]}, "run_times": {"this_calculation": ["The learned potential PET-MAD, relaxations and nudged elastic bands for an interstitial's hops, then single points of the smaller cell in PET-OMat (89 atoms, at least 30 paths, minima and saddles relaxed again with 177 atoms): 4.3 h on 16 vCPUs (AMD EPYC).", "The learned potential PET-MAD, finite-difference Hessian to precondition DFT's steps, 7 runs (89 atoms): 78 s to 1.7 min each on 4 vCPUs (Intel Xeon), summing to 10 min.", "r²SCAN single point, 8 runs (89 atoms, 1 k-point, charged cell): 15 to 18 s each on 4 vCPUs (AMD EPYC), summing to 2.2 min.", "Together these used 69 vCPU-hours."]}}